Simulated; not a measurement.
{"formula": "Sr2SnBiP", "space_group": "P2_1/m", "property": "Seebeck coefficient against doping and temperature", "of": {"carriers": "holes"}, "method": {"name": "Boltzmann equation at a constant relaxation time, on HSE06's bands with spin–orbit coupling, as our own script fitted them to its levels and r²SCAN's", "program": "The DFT code and BoltzTraP2 26.3.1", "known_error": "In our tests on 16 doped crystals with gaps under 1 eV in r²SCAN, it missed 66 measured coefficients by 20 μV/K in the median, and nine in ten by under 70. Our checks add no k-points between the lines that a note describes, so a value can occasionally be off by several times what they show, above all where many bands cross near an edge, as in a supercell."}, "notes": ["The undoped values hang on the gap, and the coefficient above all on the assumption that electrons and holes have the same relaxation time. At 300 K they hold only for a perfect crystal, since a real one's defects can outnumber so few carriers.", "Each mass is that of one parabolic band with as many holes and the same conductivity or Seebeck coefficient. Those are of the holes alone, and count the undoped crystal's own among them.", "The values without an axis are for grains of all orientations side by side. In so low a symmetry the axes are the conductivity's principal ones, which are found anew at each doping and temperature.", "While one sign of carrier conducts, the coefficient depends on how the relaxation time changes with energy, and not on its length. The second set of values has scattering in proportion to the density of states, which in doped crystals missed measurements by more, nearly always falling short, and sometimes had the wrong sign.", "Doping only moves the Fermi level in the static crystal's bands, which is crude at 10²¹ per cm³. Phonon drag and polarons are left out, and whether the crystal can be so doped or so heated isn't calculated.", "The remaining notes are on the crystal's structure and ground state.", "The ground state's two gaps alone don't show whether spin–orbit coupling has inverted the bands.", "Without spin–orbit coupling, the gap in r²SCAN+rVV10 of a compound of Pb, Bi or Po can be far wider than the real one, as it is in PbTe and Bi₂Te₃.", "With spin–orbit coupling a gap in r²SCAN+rVV10 is usually too narrow, unless the bands are inverted, so it needn't be nearer the real one than the gap without."], "caution": "Some of these results are doubtful; see the notes after them.", "structure": {"cell": {"a": 7.124, "b": 4.492, "c": 10.996, "beta": 105.62}, "sites": [["Sr", "2e", 0.1285, 0.25, 0.3648], ["Sr", "2e", 0.7746, 0.25, 0.0107], ["Sn", "2e", 0.3424, 0.25, 0.7804], ["Bi", "2e", 0.6381, 0.25, 0.3923], ["P", "2e", 0.0013, 0.25, 0.8238]], "relaxed_in": "r²SCAN+rVV10", "starting_structure": "a calculated one from the Alexandria database"}, "values": {"net_doping_per_cm3": [1e+18, 1e+19, 1e+20, 1e+21], "seebeck_coefficient_microvolt_per_K": {"300 K": [416, 228, 108, 28], "600 K": [129, 355, 194, 58], "900 K": [-190, 136, 242, 86]}, "seebeck_coefficient_with_scattering_by_density_of_states_microvolt_per_K": {"300 K": [343, 152, 10, 33], "600 K": [-278, 217, 90, 50], "900 K": [-275, -221, 122, 61]}, "seebeck_coefficient_by_axis_microvolt_per_K": {"best conducting": {"300 K": [407, 219, 93, 37], "600 K": [92, 340, 183, 68], "900 K": [-214, 99, 238, 96]}, "second": {"300 K": [449, 266, 144, 12], "600 K": [218, 392, 215, 40], "900 K": [-185, 235, 249, 65]}, "third": {"300 K": [408, 215, 87, 33], "600 K": [139, 334, 188, 65], "900 K": [-34, 96, 243, 102]}}, "conductivity_over_relaxation_time_1e18_per_ohm_m_s": {"300 K": [0.055, 0.51, 3.4, 20], "600 K": [0.064, 0.34, 2.9, 19], "900 K": [0.51, 0.44, 2.5, 18]}, "conductivity_over_relaxation_time_by_axis_1e18_per_ohm_m_s": {"best conducting": {"300 K": [0.11, 1.0, 6.2, 33], "600 K": [0.12, 0.62, 5.0, 32], "900 K": [0.99, 0.8, 4.3, 32]}, "second": {"300 K": [0.034, 0.34, 3.2, 22], "600 K": [0.048, 0.3, 2.9, 20], "900 K": [0.38, 0.37, 2.5, 18]}, "third": {"300 K": [0.02, 0.18, 0.98, 6.0], "600 K": [0.023, 0.11, 0.85, 5.8], "900 K": [0.15, 0.15, 0.76, 5.8]}}, "undoped_seebeck_coefficient_microvolt_per_K": {"300 K": -402, "600 K": -274, "900 K": -217}, "undoped_seebeck_coefficient_with_scattering_by_density_of_states_microvolt_per_K": {"300 K": -648, "600 K": -377, "900 K": -270}, "undoped_seebeck_coefficient_by_axis_microvolt_per_K": {"best conducting": {"300 K": -404, "600 K": -294, "900 K": -237}, "second": {"300 K": -503, "600 K": -296, "900 K": -218}, "third": {"300 K": -102, "600 K": -70, "900 K": -68}}, "undoped_conductivity_over_relaxation_time_1e18_per_ohm_m_s": {"300 K": 0.00055, "600 K": 0.081, "900 K": 0.55}, "undoped_conductivity_over_relaxation_time_by_axis_1e18_per_ohm_m_s": {"best conducting": {"300 K": 0.0011, "600 K": 0.16, "900 K": 1.1}, "second": {"300 K": 0.0004, "600 K": 0.061, "900 K": 0.41}, "third": {"300 K": 0.00014, "600 K": 0.022, "900 K": 0.15}}, "undoped_carriers_of_each_sign_per_cm3": {"300 K": 2400000000000000.0, "600 K": 4.1e+17, "900 K": 3.3e+18}, "fermi_level_below_the_valence_band_top_eV": {"300 K": [-0.06, 0.0, 0.1, 0.29], "600 K": [-0.19, -0.08, 0.06, 0.29], "900 K": [-0.27, -0.18, 0.0, 0.28]}, "conductivity_mass_in_electron_masses": {"300 K": [0.52, 0.55, 0.82, 1.4], "600 K": [0.81, 0.83, 0.97, 1.5], "900 K": [1.0, 1.0, 1.1, 1.5]}, "seebeck_mass_in_electron_masses": {"300 K": [0.55, 0.57, 0.85, 0.92], "600 K": [0.83, 0.84, 0.98, 0.99], "900 K": [0.97, 0.98, 1.0, 1.0]}, "highest_power_factor_over_relaxation_time_1e10_W_per_m_K2_s": {"300 K": 5.2, "600 K": 13, "900 K": 19}, "doping_at_that_power_factor_per_cm3": {"300 K": 3e+20, "600 K": 3e+20, "900 K": 3e+20}, "seebeck_coefficient_at_that_power_factor_microvolt_per_K": {"300 K": 80, "600 K": 136, "900 K": 158}, "with_a_coefficient_of_at_least_100_microvolt_per_K": {"highest_power_factor_over_relaxation_time_1e10_W_per_m_K2_s": {"300 K": 4.4}, "doping_at_that_power_factor_per_cm3": {"300 K": 1e+20}, "seebeck_coefficient_at_that_power_factor_microvolt_per_K": {"300 K": 101}}, "gap_of_these_bands_eV": 0.4}, "ground_state": {"method": "r²SCAN+rVV10", "program": "dft", "energy_above_hull_meV_per_atom": 54, "magnetic_order": "none"}, "notes_on_the_results": {"notes": ["The bands are r²SCAN's, corrected by a fit to HSE06's own levels at 38 k-points. Near the edges the fit misses a point that is left out of it by about 2 meV, on average.", "The bands have a gap of 0.40 eV, against a gap of 0.30 eV in r²SCAN with spin–orbit coupling. HSE06 was made self-consistent on a thin k-mesh, which can widen a narrow gap by about 0.05 eV.", "Within 0.3 eV of their top, the valence bands have maxima at Γ (one valley).", "The sums count the calculated bands' states within 1.2 eV of the band edges, with BoltzTraP2's limit on the Fermi function's argument (fd._FD_XMAX) set to 60. For the second set, our script finds the mean squared velocity at each energy in bins of 0.005 meV, on up to eight randomly shifted k-meshes.", "BoltzTraP2 interpolated the bands from 662 k-points that symmetry leaves distinct, and misses further points near the edges by about 1 meV. The crystal's lattice planes lie up to 10.6 Å apart, so each k-point near a band edge was put on a line of 12 across the zone, at right angles to those planes. As a check, the sums were repeated with lines of half as many, and with a Fourier series that is smoother from one line to the next, each time with other random shifts. That changes the given tables of Seebeck coefficients and conductivities by 1% or less, with a coefficient's size taken as at least 86 μV/K and at most 500.", "The undoped crystal's own electrons and holes change the coefficient by 10 μV/K or more up to 10¹⁸ per cm³ at 600 K and up to 10¹⁹ at 900 K, and the second set's often at heavier doping and lower temperature too. Those values, of which some even have their sign reversed, hang on the gap, and on giving electrons and holes the same relaxation time.", "The highest power factor is sought among the dopings of 10¹⁷ to 10²¹ per cm³ that give the coefficient the carriers' own sign, and leave the Fermi level within 0.5 eV of the gap. At 300 K its coefficient is under 100 μV/K in size, so the carriers' own conduction of heat would leave a poor thermoelectric."]}, "run_times": {"this_property": ["r²SCAN single point, 2 runs (10 atoms): 10 s (36 k-points) and 15 s (120 k-points) on 4 vCPUs (AMD EPYC).", "r²SCAN single point with band energies, 2 runs (10 atoms, 72 k-points): 9 s (bands at 47 k-points) and 15 s (bands at 124 k-points) on 16 vCPUs (AMD EPYC).", "r²SCAN single point with band energies (10 atoms, 72 k-points, bands at 11 k-points): 13 s on 4 vCPUs (AMD EPYC).", "r²SCAN+SOC single point with band energies, 5 runs (10 atoms, 60 k-points): from 19 s (bands at 6 k-points) to 72 s (bands at 100 k-points) on 16 vCPUs, summing to 3.5 min.", "Gaussian-process model of a hybrid's correction to the bands, 3 runs: 1 s each on 4 vCPUs (AMD EPYC), summing to 3 s.", "HSE06+SOC single point with band energies, 2 runs (10 atoms, 12 k-points, light settings): 2.5 min (bands at 14 k-points) and 3.4 min (bands at 18 k-points) on 16 vCPUs (Intel Xeon).", "r²SCAN+SOC single point with band energies, 4 runs (10 atoms, 60 k-points): from 76 s (bands at 111 k-points) to 3.9 min (bands at 112 k-points) on 16 vCPUs (Intel Xeon), summing to 8.4 min.", "BoltzTraP2, band interpolation and Boltzmann transport, 3 runs (10 atoms, 7 bands): from 23 s to 44 s (both of those: 662 irreducible k-points) on 4 vCPUs (AMD EPYC), summing to 1.8 min.", "BoltzTraP2, band interpolation and search for valleys (10 atoms, 7 bands, 221 irreducible k-points): 12 s on 4 vCPUs (AMD EPYC).", "Together these used 5.0 vCPU-hours."]}}